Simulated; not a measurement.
{"formula": "CsRb2PaO4", "space_group": "C2/m", "property": "spin–orbit splittings at the band edges", "method": {"name": "r²SCAN with spin–orbit coupling", "program": "dft", "known_error": "In our tests on 11 semiconductors with no atom heavier than tellurium, r²SCAN's split-off energies were typically 5% under the measured ones (in Carrier and Wei, arXiv:cond-mat/0403409), while its gaps are usually too narrow, and its spin splittings have had only one test against measurement (Sakano et al., arXiv:1205.3005)."}, "notes": ["The bands, and so the gap, were made self-consistent with spin–orbit coupling, with no atom moved.", "The crystal has an inversion, which with time reversal keeps every level twofold, so no band's spins are split.", "Coordinates of k are in the reciprocal axes of the conventional cell.", "The remaining notes are on the crystal's structure and ground state.", "Few compounds of Pa have been made, so a missing competing phase is likelier than usual.", "Where empty 5f levels set the gap, that in r²SCAN can be far narrower than a hybrid functional's, and we haven't tested it against measurement.", "With spin–orbit coupling a gap in r²SCAN is usually too narrow, so it needn't be nearer the real one than the gap without."], "structure": {"cell": {"a": 12.967, "b": 3.673, "c": 7.296, "beta": 101.66}, "sites": [["Cs", "2a", 0, 0, 0], ["Rb", "4i", 0.2541, 0, 0.7364], ["Pa", "2d", 0, 0.5, 0.5], ["O", "4i", 0.0902, 0, 0.4178], ["O", "4i", 0.4009, 0, 0.2423]], "relaxed_in": "r²SCAN", "starting_structure": "a calculated one from the Alexandria database"}, "values": {"r²SCAN_gap_without_the_coupling_eV": 3.34, "r²SCAN_gap_with_the_coupling_eV": 3.2, "valence_top_at": "zone-boundary point k = (1, 0, 0)", "conduction_bottom_at": "Γ", "valence_spin_splitting_meV": 0, "valence_spin_splitting_coefficient_α_eV_Å": 0, "conduction_spin_splitting_meV": 0, "conduction_spin_splitting_coefficient_α_eV_Å": 0}, "ground_state": {"method": "r²SCAN", "program": "dft", "energy_above_hull_meV_per_atom": 3, "magnetic_order": "none"}, "notes_on_the_results": {"notes": ["Without the coupling, neither edge is a threefold level that lies clear of the other bands, so no split-off energy is given."]}, "run_times": {"this_property": ["r²SCAN+SOC single point with band energies (8 atoms, 60 k-points, with a search for the band edges over many further k-points): 17 s on 16 vCPUs (Intel Xeon)."]}}